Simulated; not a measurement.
{"molecule": "LaMe", "what": "How methyllanthanum ionises, takes up an electron and breaks into ions, in the gas", "formula": "CH3La", "ligands": {"Me": "methyl"}, "about": "Each species is calculated as one molecule in vacuum, in its lowest form found. Molecules are chosen to fill series, and some have never been made.", "series": ["The ions of MMe, in the gas", "The ions of LaX, in the gas", "The ions of LaMeₙ, in the gas", "Ions by the loss of Me from MMe, in the gas", "Ions by the loss of X from LaX, in the gas", "Ions by the loss of Me from LaMeₙ, in the gas"], "method": {"program": "PySCF 2.15.1, with density fitting. Our own code converges most of its orbitals, by direct minimisation, moves the atoms, and does some of its sums in a faster order.", "structures": "Relaxed in ωB97X-D3(BJ) and def2-TZVP (def2-SVP on C and H past 12 atoms), with core potentials beyond Kr, and with diffuse s and p functions for an anion. Differences of its forces gave the harmonic vibrations. Hirshfeld's charges and spins rest on spherical, spin-restricted Hartree–Fock atoms in their ground configurations, with fractional fillings.", "search": "A neutral's shapes, conformers and spins were searched with the learned potential OrbMol-v2, and then with DFT. Each ion was relaxed in its likely spins, first in def2-SVP, from the neutral's structure, from forms that the potential proposed and, with up to 8 atoms, from stretched and bent ones. It's the lowest form that any start reached, even if its bonds changed. Other isomers weren't searched for, and may lie lower.", "energies": "Differences of single points on those structures, with all electrons and scalar relativity (X2C), in x2c-TZVPPall with diffuse s, p and d functions (on H, x2c-TZVPall with a diffuse s). Each electronic state is the lowest found in ωB97X-D3(BJ), and the other methods start from it. Open shells are unrestricted, and so is a singlet where that was found to lower it. The main method is ωB97M-V, whose VV10 term is added after convergence, and B2GP-PLYP is a double hybrid. Each species has the spin that is lowest in ωB97M-V, unless all three other functionals put another lower. PBE0, and r²SCAN more so, tend to spread a hole or an extra electron too widely, which makes such ions too stable. An anion counts only if it holds its electron, in ωB97M-V and at its own structure, since the energy of one that doesn't depends on the basis.", "CCSD(T)": "On BHandHLYP's determinant of the same state, in x2c-QZVPPall with diffuse s to f functions (on H, x2c-TZVPPall with diffuse s and p). The empty orbitals are cut to the natural ones with fillings over about 10⁻⁴, and MP2 adds the rest. The valence is correlated, with the outer core of groups 1 to 12 and the filled d shell of groups 13 and 14. It isn't extrapolated to a complete basis.", "shared_terms": "Every method's value includes the same spin–orbit shift, from two-component X2C with Boettger's screening, in a split-valence basis, with 30% exact and 70% non-collinear Slater exchange, whose spin part is scaled where a transition metal's spin would otherwise change. In tests that scaling itself lowered a state by up to 0.14 eV (2% of an ionisation energy), and which states had it isn't recorded. The shift can also miss much of a degenerate level's lowering, which matters most in small radicals of heavy metals. Adiabatic values and thresholds are for 0 K, with the same unscaled zero-point energies. Vertical ones have none. An affinity is positive where the anion lies below the neutral.", "neutrals_whose_search_was_refined_in_PBE0-D3(BJ)_in_dft": ["CH3"]}, "checks_against_measurements": ["On 24 measured vertical ionisation energies of transition metals' compounds (d⁰ and d¹⁰ halides and oxides, metallocenes and two carbonyls), ωB97M-V is off by a mean of 0.22 eV (2.3%), which passes the limit of 5% that was set beforehand, as do its trends. It had no case like this one, so this counts as unchecked.", "On 23 measured adiabatic ionisation energies of transition metals' compounds (small oxides, carbonyls, Cp compounds and three monofluorides), ωB97M-V is off by a mean of 0.22 eV (2.9%), which passes the limit of 5% that was set beforehand, as do its trends. It had no case like this one, so this counts as unchecked.", "On 36 measured adiabatic electron affinities of transition metals' compounds (mostly oxides and carbonyls, with only two halides), ωB97M-V is off by a mean of 0.20 eV (9.8%), which passes the limit of 12% that was set beforehand, as do its trends. It had no case like this one, so this counts as unchecked.", "On 14 measured vertical detachment energies (two thirds of them of metal halides' closed-shell anions), ωB97M-V is off by a mean of 0.13 eV (2.7%), but that is too few to judge. It gave no value for 1 more. Its mean signed error is -2.0%, and its largest is 0.22 eV. Its differences between related molecules are 17% off, and 5 of the 5 that are clearly not zero have the right sign. The other methods' mean errors are PBE0-D3(BJ) 11.1% on 14, r²SCAN-D4 15.0% on 14, B2GP-PLYP-D3(BJ) 5.4% on 14, CCSD(T) 1.2% on 14.", "On 16 measured thresholds of dissociative ionisation (of halomethanes, three hydrides and three carbonyls), ωB97M-V is off by a mean of 0.25 eV (2.1%), which passes the limit of 3% that was set beforehand, as do its trends. It had no case like this one, so this counts as unchecked.", "Vertical affinities and the other thresholds have no check of their own."], "check_of_the_search": "120 of these molecules, of up to 25 atoms, were drawn at random and calculated again from other starts, with twice the search. Of 63 main-group ones, 59 kept their ionisation energies and adiabatic affinity within 0.05 eV (about 0.5% of an ionisation energy), and in 1 a value changed by over 0.2 eV or only one search found the ion. Of 57 with a transition metal, 54 kept their ionisation energies and adiabatic affinity within 0.05 eV (about 0.5% of an ionisation energy), and in none a value changed by over 0.2 eV or only one search found the ion.", "check_in_a_second_code": "Psi4 1.11 repeated ωB97M-V's single points for 56 small molecules drawn at random, from its own first guess and with no search for the electronic state. Of 99 adiabatic ionisation energies and affinities, 88 agree within 0.02 eV (about 0.2% of an ionisation energy, or 1% of an affinity), and 9 differ by over 0.1 eV. In 8 of those Psi4's total energies are the higher, as they would be if it stopped in a higher state. The median difference is 0.3 meV. ", "doubts": ["One determinant may give only part of the spin–orbit lowering of the free La, so thresholds that produce it may be too high.", "One determinant may give only part of the spin–orbit lowering of the free La⁺, so thresholds that produce it may be too high.", "One determinant may give only part of the spin–orbit lowering of the free La⁻, so thresholds that produce it may be too high.", "Some of these results are doubtful; see the notes after them."], "ionisation": {"vertical_ionisation_energy": {"eV": {"ωB97M-V": 5.4, "PBE0-D3(BJ)": 5.41, "r²SCAN-D4": 5.45, "B2GP-PLYP-D3(BJ)": 5.49, "CCSD(T)": 5.61}, "agreement": "They agree on its sign, and span 0.21 eV (4% of ωB97M-V's).", "of_which_eV": {"spin–orbit": 0.03}}, "adiabatic_ionisation_energy": {"eV": {"ωB97M-V": 5.35, "PBE0-D3(BJ)": 5.36, "r²SCAN-D4": 5.4, "B2GP-PLYP-D3(BJ)": 5.45, "CCSD(T)": 5.56}, "agreement": "They agree on its sign, and span 0.21 eV (4% of ωB97M-V's).", "of_which_eV": {"zero-point": -0.02, "spin–orbit": 0.01}}, "the_ion's_relaxation_from_the_neutral's_structure_in_ωB97M-V_eV": -0.01, "the_orbital_that_is_emptied_in_ωB97M-V": {"percent_on": {"La 6s": 80, "La 5d": 16}, "rms_radius_Å": 2.4, "without_that_electron_it_is_a": "doublet"}}, "attachment": {"vertical_electron_affinity": {"eV": {"ωB97M-V": 0.45, "PBE0-D3(BJ)": 0.58, "r²SCAN-D4": 0.56, "B2GP-PLYP-D3(BJ)": 0.45, "CCSD(T)": 0.58}, "agreement": "They agree on its sign, and span 0.13 eV (29% of ωB97M-V's).", "of_which_eV": {"spin–orbit": 0.04}}, "adiabatic_electron_affinity": {"eV": {"ωB97M-V": 0.53, "PBE0-D3(BJ)": 0.63, "r²SCAN-D4": 0.63, "B2GP-PLYP-D3(BJ)": 0.53, "CCSD(T)": 0.65}, "agreement": "They agree on its sign, and span 0.12 eV (23% of ωB97M-V's).", "of_which_eV": {"zero-point": 0.03, "spin–orbit": 0.07}}, "anion's_vertical_detachment_energy": {"eV": {"ωB97M-V": 0.55, "PBE0-D3(BJ)": 0.64, "r²SCAN-D4": 0.62, "B2GP-PLYP-D3(BJ)": 0.56, "CCSD(T)": 0.73}, "agreement": "They agree on its sign, and span 0.18 eV (33% of ωB97M-V's).", "of_which_eV": {"spin–orbit": 0.05}}, "the_ion's_relaxation_from_the_neutral's_structure_in_ωB97M-V_eV": -0.02, "the_extra_electron's_orbital_in_the_relaxed_anion_in_ωB97M-V": {"percent_on": {"La 5d": 89, "La 6s": 4, "beyond the free atoms' filled and partly filled shells": 7}, "rms_radius_Å": 2.0, "note": "One of the two states is a broken-symmetry singlet, which can make this orbital too local.", "without_that_electron_it_is_a": "singlet"}}, "breaking": {"a_threshold_is": "The least energy that an electron has to bring, for two parts at rest in their lowest forms. An ion can appear later than that, since no barrier or rate of breaking is calculated, and attachment happens only at the molecule's resonances, which aren't calculated either. A negative threshold means that the step gives out energy. To break a bond into neutrals or an ion pair, an electron usually has to excite the molecule first, which can take several eV more than the energy given. Only the breaks that are listed were calculated, and another, such as one within a ligand or the loss of H2 or HX, may need less.", "breaks": [{"parts": [{"species": "La", "name": "lanthanum atom", "spins": {"La": "doublet", "La⁺": "triplet", "La⁻": "triplet"}, "in_ωB97M-V_eV": {"adiabatic ionisation energy": 5.5, "adiabatic electron affinity": 0.22}}, {"species": "CH3", "name": "methyl radical", "spins": {"CH3": "doublet", "CH3⁺": "singlet", "CH3⁻": "singlet"}, "in_ωB97M-V_eV": {"adiabatic ionisation energy": 9.74, "adiabatic electron affinity": 0.05}}], "thresholds": [{"bond dissociation energy at 0 K": "LaMe → La + CH3", "eV": {"ωB97M-V": 2.67, "PBE0-D3(BJ)": 2.62, "r²SCAN-D4": 2.47, "B2GP-PLYP-D3(BJ)": 2.67, "CCSD(T)": 2.65}, "agreement": "They agree on its sign, and span 0.20 eV (7% of ωB97M-V's).", "of_which_eV": {"zero-point": -0.06, "spin–orbit": -0.12}}, {"dissociative ionisation": "e⁻ + LaMe → La⁺ + CH3 + 2 e⁻", "eV": {"ωB97M-V": 8.17, "PBE0-D3(BJ)": 8.12, "r²SCAN-D4": 8.0, "B2GP-PLYP-D3(BJ)": 8.26, "CCSD(T)": 8.33}, "agreement": "They agree on its sign, and span 0.33 eV (4% of ωB97M-V's).", "of_which_eV": {"zero-point": -0.06, "spin–orbit": -0.04}, "dissociation_energy_of_LaMe⁺_into_these_in_ωB97M-V_eV": 2.81}, {"dissociative ionisation": "e⁻ + LaMe → La + CH3⁺ + 2 e⁻", "eV": {"ωB97M-V": 12.4, "PBE0-D3(BJ)": 12.61, "r²SCAN-D4": 12.62, "B2GP-PLYP-D3(BJ)": 12.44, "CCSD(T)": 12.46}, "agreement": "They agree on its sign, and span 0.22 eV (2% of ωB97M-V's).", "of_which_eV": {"zero-point": -0.02, "spin–orbit": -0.12}, "dissociation_energy_of_LaMe⁺_into_these_in_ωB97M-V_eV": 7.05}, {"dissociative attachment": "e⁻ + LaMe → La⁻ + CH3", "eV": {"ωB97M-V": 2.45, "PBE0-D3(BJ)": 2.21, "r²SCAN-D4": 2.05, "B2GP-PLYP-D3(BJ)": 2.37, "CCSD(T)": 2.26}, "agreement": "They agree on its sign, and span 0.40 eV (16% of ωB97M-V's).", "of_which_eV": {"zero-point": -0.06, "spin–orbit": -0.02}, "dissociation_energy_of_LaMe⁻_into_these_in_ωB97M-V_eV": 2.99}, {"dissociative attachment": "e⁻ + LaMe → La + CH3⁻", "eV": {"ωB97M-V": 2.62, "PBE0-D3(BJ)": 2.7, "r²SCAN-D4": 2.6, "B2GP-PLYP-D3(BJ)": 2.71, "CCSD(T)": 2.6}, "agreement": "They agree on its sign, and span 0.11 eV (4% of ωB97M-V's).", "of_which_eV": {"zero-point": -0.09, "spin–orbit": -0.12}, "dissociation_energy_of_LaMe⁻_into_these_in_ωB97M-V_eV": 3.15}, {"ion pair": "e⁻ + LaMe → La⁺ + CH3⁻ + e⁻", "eV": {"ωB97M-V": 8.11, "PBE0-D3(BJ)": 8.19, "r²SCAN-D4": 8.13, "B2GP-PLYP-D3(BJ)": 8.3, "CCSD(T)": 8.27}, "agreement": "They agree on its sign, and span 0.19 eV (2% of ωB97M-V's).", "of_which_eV": {"zero-point": -0.09, "spin–orbit": -0.04}}]}], "notes": ["In ωB97M-V the lowest dissociative ionisation here is e⁻ + LaMe → La⁺ + CH3 + 2 e⁻, at 8.17 eV. It's the lowest in the other methods too.", "In ωB97M-V the lowest dissociative attachment here is e⁻ + LaMe → La⁻ + CH3, at 2.45 eV. It's the lowest in the other methods too."]}, "structures": [{"species": "LaMe", "spin": "singlet", "⟨S²⟩_in_ωB97M-V": 0.08, "spins_relaxed": ["singlet", "triplet"], "electronic_energies_of_other_low_spins_over_this_one_eV": {"triplet": {"ωB97M-V": 0.3, "PBE0-D3(BJ)": 0.07, "r²SCAN-D4": 0.03, "B2GP-PLYP-D3(BJ)": 0.22}}, "starts_relaxed": {"by the learned potential": 34, "by DFT": 10}, "in_ωB97X-D3(BJ)": {"parts": [{"part": "La", "count": 1, "Hirshfeld_charge_e": 0.29, "Hirshfeld_spin": 0.0}, {"part": "Me", "count": 1, "distances_Å": {"La–C": 2.402}, "Hirshfeld_charge_e": -0.29, "Hirshfeld_spin": 0.0}], "zero_point_energy_eV": 0.877, "harmonic_wavenumbers_cm⁻¹": "272 273 441 1137 1424 1424 3002 3087 3090", "atoms_Å": "La 0.000 0.000 0.000; C 0.964 -0.631 2.107; H 1.061 -1.721 2.191; H 1.966 -0.193 2.219; H 0.348 -0.281 2.947"}}, {"species": "LaMe⁺", "spin": "doublet", "⟨S²⟩_in_ωB97M-V": 0.75, "starts_relaxed": {"by the learned potential": 10, "by DFT": 3}, "in_ωB97X-D3(BJ)": {"parts": [{"part": "La", "count": 1, "Hirshfeld_charge_e": 1.19, "Hirshfeld_spin": 0.99}, {"part": "Me", "count": 1, "distances_Å": {"La–C": 2.367}, "Hirshfeld_charge_e": -0.19, "Hirshfeld_spin": 0.01}], "zero_point_energy_eV": 0.861, "harmonic_wavenumbers_cm⁻¹": "18i 292 470 1183 1352 1411 3010 3074 3100", "atoms_Å": "La 0.000 0.000 0.000; C 0.934 -0.610 2.087; H 1.038 -1.700 2.171; H 1.935 -0.176 2.212; H 0.321 -0.273 2.933"}}, {"species": "LaMe⁻", "spin": "doublet", "⟨S²⟩_in_ωB97M-V": 0.76, "spins_relaxed": ["doublet", "quartet"], "starts_relaxed": {"by the learned potential": 20, "by DFT": 6}, "in_ωB97X-D3(BJ)": {"parts": [{"part": "La", "count": 1, "Hirshfeld_charge_e": -0.55, "Hirshfeld_spin": 0.97}, {"part": "Me", "count": 1, "distances_Å": {"La–C": 2.501}, "Hirshfeld_charge_e": -0.45, "Hirshfeld_spin": 0.03}], "zero_point_energy_eV": 0.847, "harmonic_wavenumbers_cm⁻¹": "163 252 368 1086 1341 1430 2964 3016 3048", "atoms_Å": "La 0.000 0.000 0.000; C 0.983 -0.643 2.208; H 1.086 -1.738 2.289; H 1.987 -0.206 2.328; H 0.370 -0.306 3.059"}}], "notes_on_the_results": {"doubts": ["In the reference determinant of B2GP-PLYP-D3(BJ), LaMe⁻ is a mixture of spins (⟨S²⟩ is 0.97, against 0.75 for a pure doublet), which makes B2GP-PLYP-D3(BJ) less sure.", "In the reference determinant of CCSD(T), La is a mixture of spins (⟨S²⟩ is 1.19, against 0.75 for a pure doublet), which makes CCSD(T) and B2GP-PLYP-D3(BJ) less sure.", "The lowest state of LaMe⁺ at the neutral's structure differs from the neutral's by more than one electron's orbital, so a spectrum's first strong band may be another's.", "In the reference determinant of B2GP-PLYP-D3(BJ), LaMe⁻ at the neutral's structure is a mixture of spins (⟨S²⟩ is 0.95, against 0.75 for a pure doublet), which makes B2GP-PLYP-D3(BJ) less sure.", "In ωB97M-V, LaMe at the anion's structure is a mixture of spins (⟨S²⟩ is 0.18, against 0.00 for a pure singlet), and no energy is corrected for that."]}, "run_times": ["search over shapes, conformers and spins, with the learned potential OrbMol-v2 (5 atoms): 13 s on 4 vCPUs (AMD EPYC).", "ωB97X-D3(BJ) relaxations of a neutral species, with its vibrations, and its single points in four functionals and with spin–orbit coupling, and its ions at that structure, its Hartree–Fock orbitals and its dipole in small fields, in PySCF, 3 runs (1 to 5 atoms): 35 to 417 s each on 4 vCPUs (AMD EPYC).", "CCSD(T) in a quadruple-zeta basis, in PySCF, 9 runs (1 to 5 atoms): 9 to 333 s each on 4 vCPUs (AMD EPYC, Intel Xeon).", "search over the ions' shapes, conformers and spins, with the learned potential OrbMol-v2, 2 runs (4 to 5 atoms): 15 to 24 s each on 4 vCPUs (AMD EPYC).", "ωB97X-D3(BJ) relaxations of a cation, with its vibrations, and its single points in four functionals and with spin–orbit coupling, in PySCF, 3 runs (1 to 5 atoms): 17 to 213 s each on 4 vCPUs (AMD EPYC, Intel Xeon).", "ωB97X-D3(BJ) relaxations of an anion, with its vibrations, and its single points in four functionals and with spin–orbit coupling, in PySCF, 3 runs (1 to 5 atoms): 29 to 545 s each on 4 vCPUs (AMD EPYC).", "a repeat of two charges' ωB97M-V single points, for the orbital between them, in PySCF, 3 runs (5 atoms): 35 to 40 s each on 4 vCPUs (AMD EPYC)."]}